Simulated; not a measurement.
{"material": "amorphous Mg₀.₈Zn₀.₂O₀.₇₃N₀.₁₈ on GaN", "family": "amorphous insulators on GaN and silicon carbide", "design": {"channel": "GaN", "host": "Mg", "guest": "Zn", "share": 0.2, "nitrogen": 0.2}, "what": "one cell of amorphous Mg₀.₈Zn₀.₂O₀.₇₃N₀.₁₈", "formula": "Mg60Zn15N14O54", "method": "Quenched from the melt with the learned potential PET-MAD, which also gave the vibrations, and relaxed with its cell in r²SCAN (our DFT code). The gap with vibrations is from one snapshot, so its difference from the gap at rest is noisy. A gap is at Γ. It passes over one filled level for every 20 anions, and up to as many empty ones that are spread over fewer than ten atoms. The optical permittivity is from r²SCAN in VASP.", "check_against_measurements": {"summary": "Barriers for holes were compared with 18 photoemission values from three groups, mostly of simple oxides on GaN. A change of insulator within one group's values was 0.63 eV off, against 1.03 eV for predicting no change, but among the metal oxides alone it was hardly better than predicting no change. Barriers for electrons failed the same check (1.6 eV off, no better than no change), and oxynitrides, the interface's own dipole and the other properties are unchecked.", "properties": {"barrier for holes": {"bar": "missed, with an error in a change of 0.63 eV, where 0.5 was allowed and predicting no change gives 1.03", "least_change_taken_as_resolved": "0.65 eV"}}, "failed": {"barrier for electrons": "an error in a change of 1.63 eV, against a bar of 0.50 and 1.60 for predicting no change"}}, "caveats": ["The hybrid's gaps of these glasses can miss those of real films by about 2 eV either way. Silica's is 9.9 eV against a measured 8.9 (Afanas'ev and Stesmans, 2000), and MgO's barriers on GaN are 2.3 eV for holes and 0.1 for electrons, against a measured 1.2 and 2.8 (Supardan and colleagues, 2019)."], "caution": "Some of these results are doubtful; see the notes after them.", "quench_ps": 14.7, "partly_crystallised": false, "density_g_cm3": 3.29, "optical_permittivity_zz": 3.579, "gap_ev": {"r2scan": 1.89, "hse06": 2.703, "dielectric_dependent_pbe0": 3.65, "dielectric_dependent_pbe0_with_vibrations": 3.424}, "cations": {"Mg": {"anions_around": 4.217, "median_bond_angstrom": 2.024}, "Zn": {"anions_around": 3.2, "median_bond_angstrom": 1.971}}, "largest_force_left_ev_angstrom": 0.052, "structure_from_learned_potential": {"lattice_angstrom": [[12.094, 0.0, 0.0], [0.0, 12.094, 0.0], [0.0, 0.0, 12.094]], "sites_fractional": [["O", 0.3579, 0.2163, 0.1248], ["N", 0.8053, 0.9513, 0.8269], ["Mg", 0.1334, 0.7504, 0.9918], ["Mg", 0.5758, 0.2622, 0.3995], ["O", 0.5241, 0.0789, 0.6808], ["O", 0.4514, 0.9721, 0.0335], ["Zn", 0.1244, 0.2887, 0.355], ["Mg", 0.5601, 0.3929, 0.2269], ["O", 0.358, 0.868, 0.278], ["Mg", 0.6648, 0.132, 0.6057], ["O", 0.8431, 0.3851, 0.5464], ["Zn", 0.7865, 0.1131, 0.8317], ["O", 0.1749, 0.508, 0.7074], ["Mg", 0.0254, 0.8859, 0.4066], ["O", 0.5799, 0.1573, 0.9782], ["Mg", 0.2838, 0.5339, 0.823], ["Mg", 0.6038, 0.5467, 0.0368], ["Mg", 0.689, 0.2757, 0.017], ["Mg", 0.0424, 0.1851, 0.6646], ["O", 0.2163, 0.6266, 0.9342], ["O", 0.9841, 0.0426, 0.4155], ["Mg", 0.5852, 0.7549, 0.2], ["Mg", 0.301, 0.9295, 0.5578], ["O", 0.7755, 0.7193, 0.7119], ["O", 0.6305, 0.4085, 0.9475], ["N", 0.4621, 0.7129, 0.0826], ["Mg", 0.1516, 0.0912, 0.4643], ["Zn", 0.0695, 0.0757, 0.8938], ["Mg", 0.1291, 0.8866, 0.7617], ["O", 0.8676, 0.6937, 0.9512], ["Mg", 0.5548, 0.1801, 0.8083], ["O", 0.9634, 0.5877, 0.5841], ["O", 0.0809, 0.9293, 0.2254], ["Mg", 0.6771, 0.3965, 0.7942], ["O", 0.0891, 0.2401, 0.5105], ["Mg", 0.3324, 0.9504, 0.9123], ["O", 0.3462, 0.3997, 0.5597], ["Mg", 0.4476, 0.1359, 0.5422], ["O", 0.8388, 0.2292, 0.9639], ["Mg", 0.6808, 0.3979, 0.5284], ["Mg", 0.8405, 0.2687, 0.6614], ["Mg", 0.7858, 0.4724, 0.2081], ["Mg", 0.1951, 0.1928, 0.1271], ["Mg", 0.9919, 0.5799, 0.2495], ["Mg", 0.355, 0.7542, 0.7076], ["O", 0.0449, 0.4489, 0.9253], ["O", 0.8519, 0.7952, 0.2323], ["O", 0.6224, 0.6363, 0.9057], ["Mg", 0.1063, 0.3872, 0.784], ["Zn", 0.1218, 0.9574, 0.0636], ["O", 0.3904, 0.5969, 0.7256], ["Mg", 0.7691, 0.6233, 0.8444], ["Mg", 0.7909, 0.7182, 0.0956], ["Mg", 0.4657, 0.9537, 0.3588], ["Mg", 0.3145, 0.2739, 0.8404], ["N", 0.9412, 0.2228, 0.2402], ["O", 0.6913, 0.6044, 0.1638], ["Zn", 0.8979, 0.4774, 0.6774], ["Mg", 0.6595, 0.0557, 0.3666], ["O", 0.1957, 0.2587, 0.7359], ["N", 0.0772, 0.1066, 0.0417], ["Mg", 0.9107, 0.3567, 0.8899], ["Zn", 0.4721, 0.9398, 0.721], ["Mg", 0.2416, 0.2735, 0.5793], ["Zn", 0.336, 0.6576, 0.0209], ["Mg", 0.2254, 0.9553, 0.2979], ["Mg", 0.9057, 0.7386, 0.6204], ["O", 0.9225, 0.4826, 0.1304], ["O", 0.1653, 0.3481, 0.1244], ["O", 0.5195, 0.6551, 0.3115], ["O", 0.0449, 0.6733, 0.1063], ["O", 0.0379, 0.7197, 0.3504], ["Zn", 0.5453, 0.6256, 0.7603], ["O", 0.7369, 0.1984, 0.4049], ["Zn", 0.6895, 0.6242, 0.6032], ["O", 0.9701, 0.3163, 0.7414], ["Mg", 0.9428, 0.482, 0.4529], ["Mg", 0.6608, 0.5892, 0.3564], ["N", 0.3018, 0.9106, 0.7438], ["N", 0.1967, 0.1385, 0.299], ["N", 0.0697, 0.444, 0.3367], ["Mg", 0.6252, 0.8472, 0.4794], ["O", 0.4664, 0.3173, 0.798], ["Mg", 0.011, 0.7912, 0.2047], ["O", 0.0596, 0.8768, 0.9218], ["O", 0.227, 0.7145, 0.6046], ["O", 0.2486, 0.8624, 0.0321], ["Zn", 0.2019, 0.5268, 0.3072], ["O", 0.9024, 0.8383, 0.4985], ["N", 0.6183, 0.4989, 0.6625], ["N", 0.5361, 0.8045, 0.7745], ["Zn", 0.0969, 0.6421, 0.6801], ["O", 0.8926, 0.1367, 0.5965], ["O", 0.479, 0.4598, 0.1061], ["O", 0.6993, 0.3346, 0.171], ["Zn", 0.7491, 0.9096, 0.9585], ["O", 0.4174, 0.349, 0.3028], ["Mg", 0.6023, 0.024, 0.081], ["O", 0.6136, 0.8875, 0.3154], ["Mg", 0.3681, 0.1857, 0.2909], ["N", 0.4965, 0.1143, 0.3757], ["Mg", 0.856, 0.7236, 0.387], ["Mg", 0.0327, 0.0846, 0.2636], ["Mg", 0.7752, 0.2152, 0.249], ["O", 0.8235, 0.4751, 0.8169], ["O", 0.7137, 0.0695, 0.1985], ["O", 0.2735, 0.5404, 0.1568], ["O", 0.0188, 0.7722, 0.7288], ["Mg", 0.9328, 0.1752, 0.0776], ["O", 0.3326, 0.1167, 0.8795], ["O", 0.6254, 0.4297, 0.3758], ["Zn", 0.3817, 0.4576, 0.412], ["O", 0.4497, 0.8572, 0.4969], ["O", 0.845, 0.5619, 0.3413], ["Mg", 0.2889, 0.5549, 0.5907], ["Mg", 0.4231, 0.1303, 0.0128], ["O", 0.0907, 0.0487, 0.747], ["Mg", 0.4061, 0.7358, 0.3911], ["O", 0.3071, 0.4114, 0.929], ["Mg", 0.381, 0.8578, 0.1215], ["O", 0.5645, 0.2729, 0.558], ["Mg", 0.4216, 0.5907, 0.2003], ["Mg", 0.1793, 0.4728, 0.0217], ["Mg", 0.0182, 0.366, 0.1898], ["N", 0.6728, 0.8526, 0.0725], ["N", 0.3007, 0.6011, 0.4125], ["N", 0.7098, 0.2259, 0.7507], ["Mg", 0.4824, 0.3857, 0.6494], ["Mg", 0.9649, 0.5701, 0.0026], ["Mg", 0.5537, 0.7772, 0.9531], ["N", 0.2869, 0.1042, 0.5649], ["Mg", 0.911, 0.198, 0.4402], ["Mg", 0.2571, 0.0851, 0.7299], ["Mg", 0.3313, 0.3784, 0.1498], ["O", 0.7046, 0.7028, 0.4692], ["Mg", 0.4712, 0.3926, 0.9469], ["Mg", 0.1748, 0.7205, 0.4497], ["O", 0.1826, 0.8974, 0.4466], ["Mg", 0.8625, 0.9922, 0.5307], ["Mg", 0.9253, 0.8183, 0.8538], ["Zn", 0.6881, 0.8542, 0.7571], ["Zn", 0.7498, 0.9149, 0.2141], ["O", 0.6985, 0.9894, 0.5193]]}, "structure_after_r2scan": {"lattice_angstrom": [[12.418, -0.08, 0.002], [-0.08, 11.892, -0.028], [0.002, -0.028, 11.959]], "sites_fractional": [["O", 0.3551, 0.216, 0.1221], ["N", 0.811, 0.9517, 0.8265], ["Mg", 0.139, 0.7489, 0.9955], ["Mg", 0.5853, 0.2619, 0.4004], ["O", 0.5241, 0.0799, 0.6791], ["O", 0.4536, 0.9698, 0.0324], ["Zn", 0.1294, 0.2919, 0.3571], ["Mg", 0.5563, 0.3915, 0.2256], ["O", 0.3549, 0.869, 0.2806], ["Mg", 0.6617, 0.1315, 0.6042], ["O", 0.8393, 0.3904, 0.5503], ["Zn", 0.7849, 0.114, 0.8308], ["O", 0.1775, 0.5038, 0.7074], ["Mg", 0.0267, 0.8837, 0.4091], ["O", 0.5794, 0.1561, 0.9766], ["Mg", 0.2862, 0.5301, 0.8223], ["Mg", 0.6077, 0.5444, 0.0374], ["Mg", 0.6885, 0.2744, 0.0163], ["Mg", 0.0403, 0.1818, 0.662], ["O", 0.2203, 0.6289, 0.93], ["O", 0.9865, 0.0406, 0.4142], ["Mg", 0.5803, 0.7576, 0.1992], ["Mg", 0.3006, 0.9291, 0.5587], ["O", 0.7812, 0.7211, 0.7118], ["O", 0.6299, 0.4061, 0.9449], ["N", 0.4616, 0.7151, 0.0813], ["Mg", 0.1559, 0.0905, 0.4647], ["Zn", 0.0733, 0.0813, 0.8902], ["Mg", 0.1329, 0.8822, 0.7637], ["O", 0.8662, 0.6969, 0.9566], ["Mg", 0.5575, 0.1838, 0.8061], ["O", 0.9698, 0.5861, 0.5868], ["O", 0.0823, 0.9285, 0.2221], ["Mg", 0.6829, 0.3992, 0.7932], ["O", 0.0956, 0.2405, 0.5139], ["Mg", 0.3323, 0.9487, 0.9133], ["O", 0.3479, 0.3984, 0.5601], ["Mg", 0.4475, 0.1421, 0.5429], ["O", 0.8362, 0.2283, 0.9665], ["Mg", 0.6809, 0.4031, 0.5318], ["Mg", 0.8416, 0.2666, 0.6588], ["Mg", 0.7845, 0.4701, 0.2141], ["Mg", 0.1957, 0.1944, 0.1257], ["Mg", 0.9909, 0.5768, 0.2519], ["Mg", 0.3526, 0.7512, 0.7064], ["O", 0.0444, 0.4506, 0.9263], ["O", 0.8523, 0.797, 0.2311], ["O", 0.6262, 0.6381, 0.9078], ["Mg", 0.1037, 0.385, 0.7851], ["Zn", 0.1221, 0.9603, 0.0604], ["O", 0.3925, 0.594, 0.7244], ["Mg", 0.769, 0.6269, 0.8465], ["Mg", 0.7847, 0.718, 0.0975], ["Mg", 0.4631, 0.9551, 0.3599], ["Mg", 0.3127, 0.2733, 0.8461], ["N", 0.9364, 0.2177, 0.2407], ["O", 0.6886, 0.6037, 0.171], ["Zn", 0.8994, 0.4792, 0.6815], ["Mg", 0.6565, 0.053, 0.3642], ["O", 0.195, 0.2573, 0.7422], ["N", 0.0747, 0.1114, 0.0402], ["Mg", 0.911, 0.3561, 0.8927], ["Zn", 0.4711, 0.9378, 0.7182], ["Mg", 0.2421, 0.2742, 0.5844], ["Zn", 0.3393, 0.6569, 0.0171], ["Mg", 0.2232, 0.9543, 0.2952], ["Mg", 0.9114, 0.7367, 0.6234], ["O", 0.9171, 0.4785, 0.1308], ["O", 0.1635, 0.351, 0.1249], ["O", 0.514, 0.6558, 0.3126], ["O", 0.0495, 0.6676, 0.1065], ["O", 0.0375, 0.7198, 0.3501], ["Zn", 0.5467, 0.6297, 0.7574], ["O", 0.738, 0.1952, 0.4064], ["Zn", 0.692, 0.6294, 0.6046], ["O", 0.9692, 0.3132, 0.7428], ["Mg", 0.9442, 0.4816, 0.4552], ["Mg", 0.6527, 0.5913, 0.3533], ["N", 0.3034, 0.9088, 0.7446], ["N", 0.1971, 0.14, 0.2988], ["N", 0.0682, 0.4438, 0.3368], ["Mg", 0.6192, 0.8452, 0.4799], ["O", 0.4609, 0.3157, 0.7973], ["Mg", 0.0087, 0.79, 0.2022], ["O", 0.064, 0.8746, 0.9248], ["O", 0.2248, 0.7143, 0.6074], ["O", 0.2494, 0.8664, 0.0351], ["Zn", 0.1999, 0.5264, 0.3009], ["O", 0.9036, 0.8359, 0.4997], ["N", 0.6188, 0.5024, 0.6651], ["N", 0.5424, 0.8055, 0.7718], ["Zn", 0.0991, 0.6389, 0.6834], ["O", 0.8961, 0.1352, 0.593], ["O", 0.4811, 0.4604, 0.1019], ["O", 0.6946, 0.3323, 0.1728], ["Zn", 0.7523, 0.91, 0.9593], ["O", 0.4118, 0.3568, 0.2956], ["Mg", 0.601, 0.0213, 0.0796], ["O", 0.6087, 0.8883, 0.3147], ["Mg", 0.3674, 0.191, 0.2906], ["N", 0.4974, 0.1185, 0.3731], ["Mg", 0.8528, 0.7232, 0.3866], ["Mg", 0.0359, 0.0848, 0.2625], ["Mg", 0.7742, 0.2136, 0.2478], ["O", 0.8258, 0.4771, 0.8217], ["O", 0.7103, 0.0688, 0.1971], ["O", 0.2765, 0.544, 0.1533], ["O", 0.021, 0.7695, 0.7328], ["Mg", 0.9289, 0.1675, 0.0767], ["O", 0.3278, 0.1148, 0.8841], ["O", 0.6268, 0.429, 0.3745], ["Zn", 0.3725, 0.4577, 0.4093], ["O", 0.4472, 0.8566, 0.4994], ["O", 0.8492, 0.5604, 0.3436], ["Mg", 0.2858, 0.553, 0.5892], ["Mg", 0.4253, 0.1297, 0.0121], ["O", 0.0946, 0.0449, 0.7434], ["Mg", 0.4004, 0.7346, 0.391], ["O", 0.3106, 0.4127, 0.9372], ["Mg", 0.3796, 0.858, 0.1225], ["O", 0.5655, 0.2761, 0.5586], ["Mg", 0.4225, 0.5892, 0.1968], ["Mg", 0.1761, 0.4799, 0.0235], ["Mg", 0.0163, 0.362, 0.1885], ["N", 0.6716, 0.8522, 0.072], ["N", 0.2944, 0.601, 0.4132], ["N", 0.7107, 0.2275, 0.748], ["Mg", 0.4827, 0.3912, 0.6497], ["Mg", 0.9615, 0.5703, 0.0041], ["Mg", 0.5545, 0.7791, 0.9522], ["N", 0.2906, 0.1055, 0.5648], ["Mg", 0.912, 0.1921, 0.4324], ["Mg", 0.2573, 0.0843, 0.731], ["Mg", 0.3308, 0.3811, 0.1376], ["O", 0.7027, 0.7043, 0.4653], ["Mg", 0.4738, 0.396, 0.9431], ["Mg", 0.1728, 0.7187, 0.4497], ["O", 0.1812, 0.8991, 0.4479], ["Mg", 0.8596, 0.9898, 0.5281], ["Mg", 0.9295, 0.8211, 0.8582], ["Zn", 0.6916, 0.8564, 0.7557], ["Zn", 0.7492, 0.9143, 0.2124], ["O", 0.6988, 0.9865, 0.5189]]}, "notes_on_the_results": {"known_limit": "Against 12 measured cases on GaN and SiC, ten of this method's conduction edges were within about 0.8 eV, as often high as low. MgO's was about 3 eV too low, and that of an oxide of Al and Ti 1.5 eV too high. So a change in the barrier for electrons between insulators was no better than predicting none. "}, "run_times": ["r²SCAN and HSE06 on the channel's crystal in our DFT code (4 atoms): 11 s on 16 vCPUs (Intel Xeon).", "melt, quench and vibrations of the glass with PET-MAD, 6 runs (143 atoms): 3,394 to 4,141 s each on 4 vCPUs (AMD EPYC).", "r²SCAN relaxation of the glass in our DFT code, 6 runs (143 atoms): 198 to 308 s each on 16 vCPUs (AMD EPYC, Intel Xeon).", "levels of the glass in our DFT code, once with HSE06 and twice with dielectric-dependent PBE0, 6 runs (143 atoms): 400 to 1,102 s each on 16 vCPUs (AMD EPYC, Intel Xeon).", "melt and quench of the insulator on the channel with PET-MAD, 10 runs (327 atoms): 713 to 2,535 s each on 16 vCPUs (AMD EPYC, Intel Xeon).", "r²SCAN relaxation of the stack in our DFT code, 10 runs (417 atoms): 331 to 1,284 s each on 16 vCPUs (AMD EPYC, Intel Xeon)."]}